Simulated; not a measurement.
{"formula": "Cs3YBi2", "space_group": "Ibam", "property": "orbital make-up of the electronic states", "method": {"name": "r²SCAN+rVV10, with Löwdin's projections of the states", "program": "our DFT code", "known_error": "In our tests on 61 crystals, our DFT code and VASP agreed within 0.05 eV on a centre and 1 point on a share nine times in ten, but another choice of orbitals often changes a share by 10 to 60% of itself, and typically moves a centre by 0.1 eV, or by 0.3 for an early metal's d and 0.7 for a metal's p."}, "notes": ["Our DFT code projects the states on free atoms' orbitals, made orthogonal by Löwdin's method, and our own script averages over energy, so counts and shares are approximate.", "A shell's centre is the mean energy of the middle 80% of its filled states, over all its element's atoms, and its marks are the means around their 10% and 90% points. Its count includes its share of the bonds, so a formally empty shell has one too.", "Energies are from the valence-band top, and states are counted down to −17 eV. A shell may have gaps between its marks, so its centre is a mean and needn't be a level. Weight in a distant band can pull a mark far out, and the centre too.", "The shares of the highest filled and the lowest empty state are means over any states that are degenerate with them. Those within 0.3 eV can differ, since a flatter band nearby can outweigh that state.", "The empty d shell of Cs isn't projected on, so the other atoms' shares take in part of that weight.", "The d shell of Y is wide enough to take in part of the neighbours' states, so its weight in the filled states can be too high.", "These states are calculated without spin–orbit coupling, which would split Bi 6p and Cs 5p, and could mix or swap the make-up of the band edges.", "The remaining notes are on the crystal's structure and ground state.", "The ground state's two gaps alone don't show whether spin–orbit coupling has inverted the bands.", "Without spin–orbit coupling, the gap in r²SCAN+rVV10 of a compound of Pb, Bi or Po can be far wider than the real one, as it is in PbTe and Bi₂Te₃.", "With spin–orbit coupling a gap in r²SCAN+rVV10 is usually too narrow, unless the bands are inverted, so it needn't be nearer the real one than the gap without."], "caution": "Some of these results are doubtful; see the notes after them.", "structure": {"cell": {"a": 9.098, "b": 17.22, "c": 7.857}, "sites": [["Cs", "4a", 0, 0, 0.25], ["Cs", "8j", 0.2296, 0.3189, 0], ["Y", "4b", 0.5, 0, 0.25], ["Bi", "8j", 0.1871, 0.5984, 0]], "relaxed_in": "r²SCAN+rVV10", "starting_structure": "a guess, made by putting other elements into another crystal's structure, and relaxing or resizing it with learned potentials"}, "values": {"filled_shells": {"Cs 5p": {"electrons_per_atom": 6.0, "centre_eV": -9.88, "lower_mark_eV": -10.3, "upper_mark_eV": -9.4}, "Y 4d": {"electrons_per_atom": 1.8, "centre_eV": null, "lower_mark_eV": null, "upper_mark_eV": -0.6}, "Bi 6s": {"electrons_per_atom": 1.7, "centre_eV": -9.6, "lower_mark_eV": -10.4, "upper_mark_eV": -9.1}, "Bi 6p": {"electrons_per_atom": 4.4, "centre_eV": -0.98, "lower_mark_eV": -1.9, "upper_mark_eV": -0.5}}, "shares_within_0.3_eV_of_the_valence_band_top_percent": {"Bi 6p": 88, "Y 4d": 4, "the rest": 8}, "shares_within_0.3_eV_of_the_conduction_band_bottom_percent": {"Bi 6s": 14, "Y 4d": 10, "Bi 6p": 2, "the rest": 73}, "shares_of_the_highest_filled_state_percent": {"Bi 6p": 93, "Y 4d": 1, "the rest": 6}, "shares_of_the_lowest_empty_state_percent": {"Bi 6s": 17, "Y 4d": 3, "the rest": 80}}, "ground_state": {"method": "r²SCAN+rVV10", "program": "our DFT code", "energy_above_hull_meV_per_atom": 10, "magnetic_order": "none"}, "notes_on_the_results": {"notes": ["Part of Y 4d lies far down, among the s bands, which pull its lower mark down to −6.7 eV, and can pull its centre too, which comes out at −1.29 eV, so neither is given as a value.", "The highest energy at which Cs 5p holds most of the states is −9.39 eV, with no empty range between that and the next filled states.", "The rest of the states lies in shells that aren't named, such as most elements' outer s, or in no orbital, as between the atoms. At the conduction-band bottom it is so large that the named shells are a poor description. Most metals' empty p shells aren't projected on, so their neighbours' counts and shares take in part of that weight."]}, "run_times": {"this_property": ["Our DFT code, r²SCAN+rVV10 single point with density of states (12 atoms, 4×4×4 k-mesh, 8×8×8 k-mesh for the density of states): 95 s on 16 vCPUs (Intel Xeon)."]}}